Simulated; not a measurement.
{"formula": "Y3Zr2Zn3", "space_group": "Immm", "property": "relaxed structure and formation energy", "method": {"name": "r²SCAN", "program": "dft", "known_error": "On alloys and other crystals with few anions or none in our tests, it missed measured formation enthalpies by 0.05 eV per atom and volumes by 1.5% on average. Its competing phases and elements may have used any of our builds. Put on one zero, their energies agreed within 0.13 meV per atom in nine of ten, but about one magnetic run in fifty ended in another state."}, "notes": ["A learned potential took the relaxation's first steps, and DFT finished it. No distortion of lower symmetry was looked for, except any that an order of spins or orbitals brings, so the crystal may be unstable against one.", "The hull is built from a list of measured and predicted phases of these elements, in the same method. Most of those were relaxed by a learned potential and then loosely by DFT, which in a few left the potential's cell as it was.", "In our tests the cohesive energies of 22 transition metals missed by 0.4 eV per atom on average, and a compound carries its elements' errors in proportion.", "The states at the Fermi level are averaged over about 0.1 eV.", "A label such as Y1 counts that element's sites, in the structure's order.", "The formation energy is relative to hcp Y (ferromagnetic in r²SCAN, unlike the real metal; the moments lower that metal by about 40 meV per Y atom), ω-Zr (lower in r²SCAN than its usual form) and hcp Zn.", "Our list of phases has no other structure of this formula, so none was compared."], "structure": {"cell": {"a": 3.46, "b": 5.033, "c": 20.882}, "sites": [["Y", "2a", 0, 0, 0], ["Y", "4j", 0.5, 0, 0.3767], ["Zr", "4i", 0, 0, 0.2315], ["Zn", "2c", 0.5, 0.5, 0], ["Zn", "4j", 0.5, 0, 0.1197]], "relaxed_in": "r²SCAN", "before_relaxation": {"source": "a calculated one from the Alexandria database", "space_group": "Immm", "cell": {"a": 3.455, "b": 5.054, "c": 20.996}, "sites": [["Y", "2a", 0, 0, 0], ["Y", "4j", 0.5, 0, 0.3758], ["Zr", "4i", 0, 0, 0.2326], ["Zn", "2c", 0.5, 0.5, 0], ["Zn", "4j", 0.5, 0, 0.1195]]}}, "values": {"formation_energy_eV_per_atom": -0.255, "energy_above_hull_meV_per_atom": 34, "cohesive_energy_eV_per_atom": 3.77, "band_gap_eV": 0.0, "states_at_fermi_level_per_eV_per_atom": 0.71, "unenhanced_sommerfeld_coefficient_mJ_per_K2_per_mol_of_atoms": 1.66, "density_g_per_cm3": 5.89, "volume_Å3_per_atom": 22.73, "magnetic_order": "none", "dimensions_of_bonding": 3, "is_polar": false, "nearest_neighbours_Å": {"Zr–Zn": 2.91, "Y–Zn": 3.04}, "neighbours": {"Y1": "8 Zn (4 at 3.04 and 4 at 3.05 Å) and 6 Y (2 at 3.46 and 4 at 3.60 Å)", "Y2": "6 Zn (4 at 3.05 and 2 at 3.10 Å), 4 Zr (2 at 3.38 and 2 at 3.49 Å) and 4 Y (2 at 3.46 and 2 at 3.60 Å)", "Zr": "2 Zn at 2.91 Å, 6 Zr (4 at 3.15 and 2 at 3.46 Å) and 4 Y (2 at 3.38 and 2 at 3.49 Å)", "Zn1": "8 Y (4 at 3.05 and 4 at 3.10 Å)", "Zn2": "2 Zr at 2.91 Å and 6 Y (2 at 3.04 and 4 at 3.05 Å)"}, "shortest_distances_of_other_pairs_Å": {"Zn–Zn": 3.46}, "lowest_mixture_of_other_formulas": [{"formula": "YZn", "space_group": "Pm-3m", "share_of_atoms": 0.75, "formation_energy_eV_per_atom": -0.385, "structure_is_from": "the Materials Project"}, {"formula": "Zr", "share_of_atoms": 0.25}], "energy_above_that_mixture_meV_per_atom": 34}, "notes_on_the_results": {"notes": ["No lower state came from starting with parallel or opposed spins."]}, "run_times": {"relaxation_and_ground_state": ["The learned potential PET-MAD, first guess at the structure, which DFT may not use (8 atoms): 12 s on 4 vCPUs (Intel Xeon).", "r²SCAN single point, 9 runs (8 atoms): from 9 s (240 k-points, light settings) to 23 s (512 k-points) on 4 vCPUs (AMD EPYC), summing to 2.5 min.", "r²SCAN single point, 4 runs (16 atoms, spin-polarised, light settings): from 15 s (96 k-points) to 16 s (120 k-points) on 16 vCPUs (AMD EPYC), summing to 63 s.", "r²SCAN relaxation (8 atoms, 288 k-points, 7 steps): 13 s on 16 vCPUs (AMD EPYC).", "r²SCAN single point with band energies (8 atoms, 336 k-points, bands at 229 k-points): 14 s on 16 vCPUs (AMD EPYC).", "Together these used 35 vCPU-minutes."]}}